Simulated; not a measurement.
{"formula": "Sr2AuP", "space_group": "Fm-3m", "property": "relaxed structure and formation energy", "method": {"name": "r²SCAN+rVV10", "program": "our DFT code"}, "notes": ["A learned potential took the relaxation's first steps, and DFT finished it. No distortion of lower symmetry was looked for, except any that an order of spins or orbitals brings, so the crystal may be unstable against one.", "The values with spin–orbit coupling rest on a further run, with no atom moved. All the others leave it out. In our tests on six compounds, our DFT code and VASP differed by 0.01 eV per atom on average in the coupling's effect on the formation energy.", "The hull is built from a list of measured and predicted phases of these elements, in the same method. Most of those were relaxed by a learned potential and then loosely by DFT, which in a few left the potential's cell as it was.", "In our tests the cohesive energies of 22 transition metals missed by 0.4 eV per atom on average, and a compound carries its elements' errors in proportion.", "The formation energy is relative to fcc Sr (ferromagnetic in r²SCAN+rVV10, unlike the real metal; the moments lower that metal by about 8 meV per Sr atom), fcc Au and black P (measured enthalpies usually start from red P or else from white P, which lies higher)."], "caution": "Some of these results are doubtful; see the notes after them.", "values": {"formation_energy_eV_per_atom": -1.034, "energy_above_hull_meV_per_atom": 61, "cohesive_energy_eV_per_atom": 3.85, "band_gap_eV": 0.8, "gap_is_direct": false, "least_direct_gap_eV": 1.25, "density_g_per_cm3": 6.43, "volume_Å3_per_atom": 26.01, "magnetic_order": "none", "formation_energy_with_spin_orbit_eV_per_atom": -1.014, "band_gap_with_spin_orbit_eV": 0.74, "least_direct_gap_with_spin_orbit_eV": 0.82, "dimensions_of_bonding": 3, "is_polar": false, "nearest_neighbours_Å": {"Sr–Au": 3.23, "Sr–P": 3.23}, "neighbours": {"Sr": "4 Au at 3.23 Å, 4 P at 3.23 Å and 6 Sr at 3.73 Å [SrP₄ tetrahedron]", "Au": "8 Sr at 3.23 Å [cube]", "P": "8 Sr at 3.23 Å [PSr₈ cube]"}, "lowest_mixture_of_other_formulas": [{"formula": "Sr8AuP5", "space_group": "I-4", "share_of_atoms": 0.7, "formation_energy_eV_per_atom": -1.241, "structure_is_from": "Alexandria"}, {"formula": "SrAu2", "space_group": "Imma", "share_of_atoms": 0.3, "formation_energy_eV_per_atom": -0.754, "structure_is_from": "the Materials Project"}], "energy_above_that_mixture_meV_per_atom": 61}, "structure": {"cell": {"a": 7.466}, "sites": [["Sr", "8c", 0.25, 0.25, 0.25], ["Au", "4a", 0, 0, 0], ["P", "4b", 0.5, 0.5, 0.5]], "relaxed_in": "r²SCAN+rVV10", "before_relaxation": {"source": "a calculated one from the Alexandria database", "space_group": "Fm-3m", "cell": {"a": 7.552}, "sites": [["Sr", "8c", 0.25, 0.25, 0.25], ["Au", "4a", 0, 0, 0], ["P", "4b", 0.5, 0.5, 0.5]]}}, "notes_on_the_results": {"notes": ["Through its 4 P, Sr shares edges with 6 Sr, and corners with 16 Sr (Sr–P–Sr 109 to 180°). That count leaves out Au.", "Another structure of this formula, one from Alexandria in space group P2_1/m, lies 24 meV per atom below the crystal. That structure has a formation energy of −1.058 eV per atom and 27.5 Å³ per atom, and is listed with 8 atoms in its primitive cell. On its own mesh of k-points, that structure's gap is 1.1 eV in r²SCAN+rVV10.", "The relaxed crystal is itself among the listed phases, one built by analogy.", "No moments survive from a start with parallel spins.", "The band gap is indirect, from L to a point near k = (0.43, 0, 0). The least direct gap lies at a point near k = (0.43, 0.03, 0.03). Here k is in the reciprocal axes of the conventional cell.", "At its size, the gap in r²SCAN+rVV10 is typically 20 to 40% too narrow, by our tests, and can be under half the real one."], "on_the_method": {"known_error": "On compounds with a large volume per atom in our tests, it missed measured formation enthalpies by 0.06 eV per atom and volumes by 1.7% on average. Its competing phases and elements may have used any of our builds. Put on one zero, their energies agreed within 0.13 meV per atom in nine of ten, but about one magnetic run in fifty ended in another state."}}, "run_times": {"relaxation_and_ground_state": ["The learned potential PET-MAD, first guess at the structure, which DFT may not use (4 atoms): 13 s on 4 vCPUs (AMD EPYC).", "Our DFT code, r²SCAN+rVV10 single point, 3 runs (4 atoms): from 5 s (5×5×5 k-mesh) to 12 s (5×5×5 k-mesh, spin-polarised) on 4 vCPUs (Intel Xeon), summing to 25 s.", "Our DFT code, r²SCAN+rVV10 relaxation (4 atoms, 6×6×6 k-mesh, 4 steps): 9 s on 4 vCPUs (Intel Xeon).", "Our DFT code, r²SCAN+rVV10 single point with band energies, 2 runs (4 atoms, 6×6×6 k-mesh): 7 s (bands at 11 k-points) and 10 s (bands at 53 k-points) on 4 vCPUs (Intel Xeon).", "Our DFT code, r²SCAN+rVV10+SOC single point with band energies (4 atoms, 5×5×5 k-mesh, bands at 11 k-points): 8 s on 4 vCPUs (Intel Xeon).", "Together these used 4.8 vCPU-minutes."]}}